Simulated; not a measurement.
{"material": "amorphous SiO₂/largely crystalline HfO₂ with an oxide layer of 50% Pb and 50% Ti", "family": "dipole layers between amorphous silica and largely crystalline hafnia", "design": {"dopant": "Ti", "codopant": "Pb", "share": 50}, "added_cations_1e14_per_cm2": {"Pb": 3.63, "Ti": 3.63}, "method": "Learned potentials made this structure. NEP89 quenched the two films, and PET-MAD relaxed them, and then, with every mass set to 25 u, melted the middle of the stack at 5000 K, held it at 3200 K for 4.5 ps, cooled it to 1400 K in 9 ps and then to 100 K, and relaxed it. r²SCAN at 500 eV (PAW, Γ point, dipole correction) then relaxed it for up to 12 steps, towards 0.12 eV/Å. Atoms tagged 0 stayed where the potentials put them, and those tagged 2 moved as one body. The undoped stacks' and crystalline oxides' values were calculated beforehand in the DFT code, with the same PAW files. A threshold shift is the vacuum step of a blank, which is the same stack with a layer of HfO₂, less this stack's.", "check_against_measurements": "This method missed its check: for six elements, differences between mean shifts were 0.32 V off, where 0.25 was allowed and predicting no change gives 0.44. That supports a large change's direction, and not its size. The other quantities are unchecked. No measured shift was compared for Pb. Measured with Ti alone, in other stacks: about +0.25 V for 1 nm of its oxide (Maeng et al., Applied Physics Letters 96, 082905, 2010).", "limits": "There is no silicon channel, gate metal or fixed charge, and the layer was put at the interface by hand. The potentials have no explicit long-range electrostatics. PET-MAD's energies favour large dipoles more than r²SCAN's do, so it probably exaggerates differences between layers. The slab's free faces can set its gap. The melt's height is fixed by an assumed volume for each oxide, which the added thickness mostly repeats.", "note": "This is one small glass. Its step scatters from glass to glass by 0.6 to 1.2 V, depending on the layer, so only the mean of many is a prediction. A state's shares are as the DFT code divides it among the atoms, and another division would give other shares.", "zero_of_the_shifts": "The blank only adds HfO₂ to HfO₂, which should shift nothing, yet its vacuum step lies 0.26 ± 0.05 V from that of the stack with no layer, for an unknown cause. So the zero of these shifts is unsure by about that much, and those from the blank were mostly more negative than the measured ones.", "threshold_shift_of_all_cells_V": {"mean": -0.456, "standard_error": 0.061, "cells": 127, "mean_from_the_stack_with_no_layer": -0.196}, "r2SCAN": {"vacuum_step_hafnia_less_silica_eV": -1.82, "slab_gap_eV": 2.869, "highest_filled_state_shares": {"O": 0.77, "Si": 0.03, "Hf": 0.0, "Ti": 0.01, "Pb": 0.19}, "lowest_empty_state_shares": {"O": 0.21, "Si": 0.02, "Hf": 0.0, "Ti": 0.76, "Pb": 0.0}, "threshold_shift_V": -0.565, "largest_force_left_eV_per_angstrom": 0.088, "dopants": {"Pb": {"effective_coordination_number": 4.07, "oxygen_bond_angstrom": 2.397, "share_of_its_oxygens_on_Si": 0.78, "share_of_its_oxygens_on_Hf": 0.39}, "Ti": {"effective_coordination_number": 4.49, "oxygen_bond_angstrom": 1.874, "share_of_its_oxygens_on_Si": 0.56, "share_of_its_oxygens_on_Hf": 0.44}}, "Si_O_Si_bridges": 36, "oxygens_on_one_Si": 24, "O_O_bonds": 0}, "structure_from_the_learned_potentials": {"cell_angstrom": [10.5, 10.5, 30.0], "elements": "O Si Si Si O O O Si O O O Si Si O Si O Si Si Si O Si O O Si O O O Si Si O O O O O Si O O Si O O Si O O O O Si O O Si O O O O Si O Si O O O Si Si O O Si O O O O O O O O Hf O O Hf O O O O Hf O O Hf Hf O Hf O O O Hf O Hf O O O O O Hf O Hf O O O Hf O O Hf O O Hf Hf O O Hf O O O O Hf Hf O O O O Hf O Hf O O Hf O O O Hf O O O Hf O Hf O O Hf O O O O O Ti O Ti Ti O O Ti O Pb Pb Pb O Pb O O", "tags": "11100011111001000110111001011001110001011000001100101011000001110010000121212211121221122211111221212111221211112122221122111122221211222222112111111111111111111111", "positions_angstrom": [[9.946, 1.1, 12.754], [6.625, 6.228, 14.475], [6.706, 7.003, 9.454], [1.159, 3.825, 6.287], [6.919, 7.622, 6.303], [6.469, 1.469, 6.524], [9.881, 4.446, 10.288], [8.236, 4.376, 10.688], [8.212, 4.294, 12.277], [7.64, 0.655, 11.532], [5.578, 9.381, 13.639], [8.874, 3.632, 6.612], [10.361, 4.846, 8.788], [8.273, 3.452, 17.892], [3.841, 4.795, 6.091], [1.033, 4.197, 7.874], [7.846, 0.888, 7.202], [8.225, 1.343, 10.168], [3.286, 10.143, 10.502], [4.77, 3.497, 5.692], [0.109, 10.29, 17.775], [9.822, 1.023, 10.184], [3.832, 0.711, 14.496], [8.081, 8.376, 7.187], [1.217, 0.791, 8.524], [5.072, 1.638, 16.993], [1.856, 8.238, 7.705], [4.608, 0.218, 17.519], [0.455, 0.01, 9.678], [8.982, 2.022, 6.906], [10.392, 9.069, 9.156], [8.387, 10.331, 14.151], [3.786, 8.921, 11.45], [1.638, 2.701, 10.948], [2.26, 1.358, 7.421], [3.602, 4.779, 7.69], [3.718, 9.927, 8.914], [8.735, 10.463, 12.566], [2.317, 4.683, 5.498], [7.814, 2.904, 10.108], [3.202, 2.626, 11.22], [7.567, 8.204, 8.746], [1.594, 2.268, 6.272], [10.159, 4.002, 5.661], [4.715, 6.122, 5.769], [6.066, 3.047, 6.575], [6.02, 7.257, 15.609], [3.476, 3.029, 12.788], [0.318, 7.854, 8.18], [0.245, 6.421, 8.954], [1.636, 10.096, 10.743], [8.157, 9.908, 6.645], [9.019, 2.342, 14.99], [4.162, 3.597, 8.632], [9.258, 9.096, 11.927], [4.342, 9.705, 14.659], [7.372, 3.883, 6.051], [3.384, 2.216, 8.233], [7.768, 0.681, 8.787], [3.17, 9.232, 7.538], [5.41, 7.195, 6.779], [4.031, 3.69, 10.236], [7.459, 5.645, 9.991], [9.515, 6.368, 15.373], [5.585, 6.609, 8.294], [2.811, 0.039, 6.645], [3.806, 1.1, 10.97], [9.612, 7.793, 7.059], [8.996, 4.578, 7.935], [4.389, 8.449, 6.847], [5.712, 3.369, 8.147], [3.188, 8.611, 14.4], [4.242, 0.041, 24.073], [8.224, 6.747, 14.411], [5.715, 0.042, 22.688], [2.621, 0.255, 20.17], [2.95, 8.798, 24.445], [8.235, 7.04, 22.494], [6.67, 2.071, 20.941], [9.696, 3.229, 20.208], [4.864, 3.195, 20.647], [8.238, 3.541, 22.495], [4.748, 9.583, 16.296], [4.242, 3.542, 24.076], [6.826, 5.294, 22.979], [4.349, 6.995, 19.512], [1.692, 8.185, 15.667], [5.71, 7.042, 22.686], [0.143, 1.791, 24.496], [0.143, 8.793, 24.498], [4.339, 3.44, 17.542], [8.27, 5.895, 19.592], [9.752, 3.154, 16.719], [0.836, 3.449, 17.935], [2.964, 7.261, 16.868], [2.989, 0.042, 22.487], [5.39, 8.79, 24.501], [2.021, 8.88, 20.767], [9.494, 3.541, 24.076], [9.75, 4.838, 15.7], [1.576, 5.296, 22.974], [4.432, 1.163, 20.492], [5.735, 6.63, 13.141], [3.165, 0.245, 18.259], [1.58, 1.793, 22.972], [0.458, 7.045, 22.683], [6.664, 7.566, 18.291], [6.83, 1.792, 22.981], [9.329, 9.388, 18.246], [1.199, 2.022, 14.499], [6.391, 6.99, 20.11], [1.098, 3.534, 19.851], [5.714, 3.542, 22.689], [6.242, 5.052, 20.872], [1.579, 8.794, 22.971], [0.463, 0.043, 22.682], [0.141, 5.293, 24.498], [5.388, 5.293, 24.502], [9.242, 7.232, 16.742], [4.873, 7.092, 17.276], [9.492, 7.042, 24.075], [8.24, 0.036, 22.495], [1.7, 5.257, 20.834], [0.567, 0.314, 19.284], [6.562, 4.699, 14.845], [9.451, 10.257, 20.495], [2.987, 3.544, 22.491], [9.497, 0.039, 24.075], [8.201, 5.294, 24.449], [8.203, 1.794, 24.45], [9.489, 7.338, 18.801], [2.947, 5.298, 24.445], [7.897, 0.467, 19.653], [3.321, 3.371, 15.797], [6.828, 8.792, 22.979], [2.983, 7.051, 22.489], [0.462, 3.544, 22.683], [2.951, 1.795, 24.444], [4.239, 7.044, 24.074], [5.391, 1.792, 24.501], [2.421, 7.001, 20.155], [3.309, 3.508, 19.306], [8.201, 8.791, 24.452], [7.87, 3.828, 19.762], [0.875, 6.91, 18.935], [0.58, 9.676, 14.516], [5.615, 10.109, 18.64], [5.867, 3.358, 18.985], [6.14, 7.795, 10.745], [5.275, 8.153, 12.268], [10.176, 0.957, 16.746], [2.992, 2.322, 14.428], [6.214, 0.195, 20.243], [1.683, 1.855, 20.877], [0.405, 6.938, 14.723], [10.194, 0.825, 14.637], [5.005, 5.22, 17.255], [0.663, 8.331, 12.514], [0.262, 3.382, 12.551], [7.627, 9.014, 16.105], [1.203, 9.331, 17.158], [7.093, 2.897, 13.775], [9.43, 8.381, 20.56], [6.514, 8.887, 20.878]]}, "structure_after_r2SCAN": {"cell_angstrom": [10.5, 10.5, 30.0], "elements": "O Si Si Si O O O Si O O O Si Si O Si O Si Si Si O Si O O Si O O O Si Si O O O O O Si O O Si O O Si O O O O Si O O Si O O O O Si O Si O O O Si Si O O Si O O O O O O O O Hf O O Hf O O O O Hf O O Hf Hf O Hf O O O Hf O Hf O O O O O Hf O Hf O O O Hf O O Hf O O Hf Hf O O Hf O O O O Hf Hf O O O O Hf O Hf O O Hf O O O Hf O O O Hf O Hf O O Hf O O O O O Ti O Ti Ti O O Ti O Pb Pb Pb O Pb O O", "tags": "11100011111001000110111001011001110001011000001100101011000001110010000121212211121221122211111221212111221211112122221122111122221211222222112111111111111111111111", "positions_angstrom": [[10.043, 1.28, 12.736], [6.73, 6.283, 14.473], [6.702, 7.01, 9.45], [1.159, 3.825, 6.287], [6.919, 7.622, 6.303], [6.469, 1.469, 6.524], [9.877, 4.449, 10.285], [8.234, 4.384, 10.681], [8.223, 4.301, 12.272], [7.717, 0.7, 11.556], [5.737, 9.512, 13.592], [8.874, 3.632, 6.612], [10.361, 4.846, 8.788], [8.462, 3.739, 17.824], [3.841, 4.795, 6.091], [1.033, 4.197, 7.874], [7.846, 0.888, 7.202], [8.246, 1.363, 10.154], [3.312, 10.189, 10.496], [4.77, 3.497, 5.692], [0.24, 10.41, 17.705], [9.842, 1.054, 10.16], [3.949, 0.834, 14.48], [8.081, 8.376, 7.187], [1.217, 0.791, 8.524], [5.082, 1.803, 16.914], [1.856, 8.238, 7.705], [4.817, 0.352, 17.481], [0.456, 0.009, 9.675], [8.982, 2.022, 6.906], [10.392, 9.069, 9.156], [8.607, 10.407, 14.141], [3.826, 9.007, 11.484], [1.668, 2.792, 10.991], [2.26, 1.358, 7.421], [3.602, 4.779, 7.69], [3.718, 9.927, 8.914], [8.892, 10.582, 12.546], [2.317, 4.683, 5.498], [7.818, 2.918, 10.089], [3.233, 2.685, 11.229], [7.567, 8.204, 8.746], [1.594, 2.268, 6.272], [10.159, 4.002, 5.661], [4.715, 6.122, 5.769], [6.066, 3.047, 6.575], [6.135, 7.311, 15.608], [3.574, 3.115, 12.778], [0.318, 7.854, 8.18], [0.245, 6.421, 8.954], [1.659, 10.124, 10.736], [8.157, 9.908, 6.645], [9.104, 2.441, 14.994], [4.162, 3.597, 8.632], [9.478, 9.254, 11.886], [4.51, 9.845, 14.622], [7.372, 3.883, 6.051], [3.384, 2.216, 8.233], [7.768, 0.681, 8.787], [3.17, 9.232, 7.538], [5.41, 7.195, 6.779], [4.053, 3.73, 10.231], [7.457, 5.66, 9.998], [9.622, 6.428, 15.367], [5.585, 6.609, 8.294], [2.811, 0.039, 6.645], [3.812, 1.155, 10.957], [9.612, 7.793, 7.059], [8.996, 4.578, 7.935], [4.389, 8.449, 6.847], [5.712, 3.369, 8.147], [3.39, 8.713, 14.373], [4.372, 0.203, 24.08], [8.336, 6.76, 14.381], [5.844, 0.204, 22.695], [2.8, 0.384, 20.183], [3.079, 8.96, 24.452], [8.364, 7.202, 22.5], [6.846, 2.227, 20.934], [9.807, 3.4, 20.183], [5.035, 3.329, 20.62], [8.367, 3.703, 22.501], [4.942, 9.715, 16.259], [4.372, 3.703, 24.082], [6.956, 5.456, 22.986], [4.427, 7.161, 19.526], [1.862, 8.35, 15.637], [5.839, 7.204, 22.692], [0.273, 1.953, 24.503], [0.272, 8.954, 24.505], [4.413, 3.593, 17.525], [8.348, 6.12, 19.616], [9.929, 3.289, 16.667], [0.991, 3.596, 17.944], [3.078, 7.39, 16.86], [3.118, 0.204, 22.494], [5.52, 8.952, 24.508], [2.136, 9.041, 20.796], [9.624, 3.703, 24.083], [10.025, 4.898, 15.534], [1.705, 5.458, 22.98], [4.617, 1.272, 20.484], [5.832, 6.719, 13.156], [3.45, 0.173, 18.33], [1.709, 1.955, 22.979], [0.588, 7.206, 22.69], [6.722, 7.778, 18.303], [6.959, 1.953, 22.988], [9.449, 9.447, 17.917], [1.306, 2.206, 14.493], [6.45, 7.163, 20.104], [1.226, 3.681, 19.849], [5.844, 3.704, 22.695], [6.336, 5.194, 20.848], [1.708, 8.956, 22.978], [0.593, 0.205, 22.689], [0.27, 5.455, 24.505], [5.517, 5.455, 24.508], [9.224, 7.112, 16.794], [4.985, 7.228, 17.254], [9.622, 7.204, 24.082], [8.37, 0.197, 22.502], [1.814, 5.419, 20.828], [0.696, 0.403, 19.22], [6.626, 4.752, 14.846], [9.751, 10.56, 20.679], [3.116, 3.706, 22.498], [9.627, 0.201, 24.081], [8.33, 5.456, 24.456], [8.333, 1.956, 24.457], [9.577, 7.54, 18.776], [3.076, 5.46, 24.451], [8.223, 0.63, 19.714], [3.412, 3.575, 15.77], [6.957, 8.954, 22.985], [3.112, 7.213, 22.496], [0.591, 3.706, 22.69], [3.08, 1.956, 24.451], [4.369, 7.206, 24.08], [5.52, 1.953, 24.508], [2.502, 7.17, 20.138], [3.434, 3.597, 19.328], [8.33, 8.953, 24.458], [8.004, 4.046, 19.68], [0.956, 7.092, 18.926], [0.817, 9.864, 14.451], [6.02, 10.44, 18.494], [6.008, 3.446, 18.945], [6.127, 7.818, 10.73], [5.336, 8.23, 12.286], [10.365, 1.134, 16.714], [3.102, 2.462, 14.433], [6.481, 0.381, 20.17], [1.754, 1.954, 20.87], [0.46, 7.179, 14.803], [10.328, 0.955, 14.608], [5.13, 5.36, 17.328], [0.853, 8.446, 12.517], [0.314, 3.566, 12.56], [7.774, 9.094, 16.107], [1.416, 9.534, 17.097], [7.158, 2.933, 13.8], [9.607, 8.714, 20.482], [6.62, 9.07, 20.857]]}, "run_times": ["melt and quench of 2 cells with the learned potential PET-MAD, 64 runs (164 atoms): 3,334 to 6,077 s each on 4 vCPUs (AMD EPYC).", "r²SCAN relaxation, 127 runs (164 atoms): 115 to 1,108 s each on 16 vCPUs (AMD EPYC, Intel Xeon).", "HSE06 single point, 4 runs (164 atoms): 477 to 693 s each on 16 vCPUs (AMD EPYC)."]}